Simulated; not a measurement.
{"formula": "HfTiN2Br2", "space_group": "Pmm2", "property": "effective masses", "method": {"name": "r²SCAN+rVV10 without spin–orbit coupling or phonons, as the bare bands' conductivity masses, averaged over each edge's carriers at 300 K", "program": "The DFT code and BoltzTraP2 26.3.1", "known_error": "In our tests against HSE06 with spin–orbit coupling, r²SCAN's mean masses were 8% off for the electrons of 12 semiconductors and 13% off for the holes of nine, which were mostly too light."}, "notes": ["The layers lie in the ab plane.", "A carrier's mass is the harmonic mean over directions.", "The distance to the next band is the least at one k-point, among the states within 0.1 eV of the edge.", "Values are capped at 50 mₑ. A heavier mass is only rough, and the interpolation's noise can make it far too light.", "The remaining notes are on the crystal's structure and ground state.", "The gap in r²SCAN+rVV10 is typically 20 to 30% too narrow, by our tests."], "values": {"electron_mass_mₑ": 0.54, "electron_masses_by_direction_mₑ": {"along a": 0.32, "along b": 0.41, "along c": "over 50"}, "electron_mass_within_layers_mₑ": 0.36, "electron_density_of_states_mass_mₑ": 1.5, "effective_density_of_conduction_states_at_300_K_per_cm3": 4.4e+19, "conduction_bottom_at": "Γ", "distance_to_the_next_conduction_band_eV": 1.02, "hole_mass_mₑ": 0.52, "hole_masses_by_direction_mₑ": {"along a": 0.28, "along b": 0.46, "along c": "over 50"}, "hole_mass_within_layers_mₑ": 0.35, "hole_density_of_states_mass_mₑ": 1.3, "effective_density_of_valence_states_at_300_K_per_cm3": 3.5e+19, "valence_top_at": "Γ", "distance_to_the_next_valence_band_eV": 0.38}, "structure": {"cell": {"a": 3.46, "b": 4.008, "c": 8.49}, "sites": [["Hf", "1a", 0, 0, 0], ["Ti", "1d", 0.5, 0.5, 0.1912], ["N", "1b", 0, 0.5, 0.0677], ["N", "1c", 0.5, 0, 0.1423], ["Br", "1b", 0, 0.5, 0.4234], ["Br", "1c", 0.5, 0, 0.7544]], "relaxed_in": "r²SCAN+rVV10", "starting_structure": "a calculated one from the Open Quantum Materials Database"}, "ground_state": {"method": "r²SCAN+rVV10", "program": "dft", "energy_above_hull_meV_per_atom": 37, "magnetic_order": "none"}, "notes_on_the_results": {"notes": ["Electrons, whose edge lies at Γ: 0.32 mₑ along a, 0.41 along b and 26000 along c, with a harmonic mean of 0.54. Within the layers the mass runs from 0.32 mₑ along a to 0.41 along b, with a harmonic mean of 0.36. Their density-of-states mass, with all bands and valleys, is 1.45 mₑ. At the edge's own wavevector, the next band lies 1.21 eV higher. Among the states within 0.1 eV of the edge, that vertical distance falls to about 1.02 eV.", "Holes, whose edge lies at Γ: 0.28 mₑ along a, 0.46 along b and 150 along c, with a harmonic mean of 0.52. Within the layers the mass runs from 0.28 mₑ along a to 0.46 along b, with a harmonic mean of 0.35. Their density-of-states mass, with all bands and valleys, is 1.26 mₑ. At the edge's own wavevector, the next band lies 0.43 eV lower. Among the states within 0.1 eV of the edge, that vertical distance falls to about 0.38 eV."]}, "run_times": {"this_property": ["r²SCAN+rVV10 single point with band energies, 4 runs (6 atoms, 80 k-points): from 7 s (bands at 1 k-point) to 17 s (bands at 81 k-points) on 4 vCPUs, summing to 49 s.", "r²SCAN+rVV10 single point with band energies, 3 runs (6 atoms, 80 k-points): from 4 s (bands at 250 k-points) to 14 s (bands at 320 k-points) on 16 vCPUs, summing to 25 s.", "BoltzTraP2, band interpolation and Boltzmann transport (6 atoms, 3 bands, 540 irreducible k-points): 24 s on 4 vCPUs (AMD EPYC).", "Together these used 12 vCPU-minutes."]}}